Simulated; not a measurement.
{"formula": "MgSeO3·6H2O", "space_group": "R3", "property": "effective masses", "method": {"name": "r²SCAN+rVV10 without spin–orbit coupling or phonons, as the bare bands' conductivity masses, averaged over each edge's carriers at 300 K", "program": "The DFT code and BoltzTraP2 26.3.1"}, "notes": ["A carrier's mass is the harmonic mean over directions.", "The distance to the next band is the least at one k-point, among the states within 0.1 eV of the edge.", "Values are capped at 50 mₑ. A heavier mass is only rough, and the interpolation's noise can make it far too light.", "Coordinates of k are in the reciprocal axes of the conventional cell.", "The remaining notes are on the crystal's structure and ground state.", "In a crystal of molecules, the gap in r²SCAN+rVV10 was typically 35 to 45% narrower than by G₀W₀ in our tests."], "caution": "Some of these results are doubtful; see the notes after them.", "values": {"electron_mass_mₑ": 2.8, "electron_masses_by_direction_mₑ": {"in the ab plane": 4.2, "along c": 1.7}, "electron_density_of_states_mass_mₑ": 6.6, "effective_density_of_conduction_states_at_300_K_per_cm3": 4.3e+20, "conduction_bottom_at": "zone-boundary point k = (0.5, 0.5, 0)", "distance_to_the_next_conduction_band_eV": 0.09, "hole_mass_mₑ": 9.5, "hole_masses_by_direction_mₑ": {"in the ab plane": "over 50", "along c": 3.2}, "hole_density_of_states_mass_mₑ": 24, "effective_density_of_valence_states_at_300_K_per_cm3": 2.9e+21, "valence_top_at": "zone-boundary point k = (0.5, 0, 0.5)", "distance_to_the_next_valence_band_eV": 0.41}, "structure": {"cell": {"a": 8.878, "c": 8.691}, "sites": [["Mg", "3a", 0, 0, -0.0031], ["H", "9b", 0.0204, 0.4148, 0.7899], ["H", "9b", 0.0214, 0.1794, 0.2558], ["H", "9b", 0.0318, 0.5543, 0.5031], ["H", "9b", 0.1284, 0.7619, 0.4991], ["Se", "3a", 0, 0, 0.5311], ["O", "9b", 0.0059, 0.8093, 0.8686], ["O", "9b", 0.0536, 0.1912, 0.4408], ["O", "9b", 0.1472, 0.4776, 0.8111]], "relaxed_in": "r²SCAN+rVV10", "starting_structure": "a calculated one from the Materials Project"}, "ground_state": {"method": "r²SCAN+rVV10", "program": "dft", "energy_above_hull_meV_per_atom": 0, "magnetic_order": "none"}, "notes_on_the_results": {"notes": ["Holes, whose edge lies at the zone-boundary point k = (0.5, 0, 0.5): 290 mₑ in the ab plane and 3.25 along c, with a harmonic mean of 9.54. Their density-of-states mass, with all bands and valleys, is 23.8 mₑ. At the edge's own wavevector, the next band lies 0.53 eV lower. Among the states within 0.1 eV of the edge, that vertical distance falls to about 0.41 eV.", "HSE06 puts the valence top at zone-boundary point k = (0, 1, 0.5), so the holes' masses may differ from these.", "The remaining notes are on the crystal's structure and ground state.", "Learned potentials relaxed some other structures of this formula and put them higher, and DFT didn't calculate them, so one may still be lower."], "on_the_method": {"known_error": "We have no test on crystals of molecules or on bands as narrow as its holes', whose masses depend strongly on the functional, and whose real carriers often hop as small polarons."}}, "run_times": {"this_property": ["r²SCAN+rVV10 single point with band energies, 5 runs (23 atoms, 54 k-points): from 10 s (bands at 50 k-points) to 25 s (bands at 320 k-points) on 16 vCPUs (AMD EPYC), summing to 81 s.", "r²SCAN+rVV10 single point with band energies (23 atoms, 54 k-points, bands at 1 k-point): 10 s on 4 vCPUs (AMD EPYC).", "BoltzTraP2, band interpolation and Boltzmann transport (23 atoms, 4 bands, 477 irreducible k-points): 5 s on 4 vCPUs (AMD EPYC).", "Together these used 23 vCPU-minutes."]}}